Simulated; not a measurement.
{"formula": "CuAlGeS4", "space_group": "I-4", "property": "surface energy and band edges", "of": {"face": "(1 1 2)", "terminations": ["CuAlGe, with 4 S at 0.75 Å beneath it as cut", "4 S, with CuAlGe at 0.75 Å beneath it as cut"]}, "method": {"name": "r²SCAN on a slab", "program": "dft"}, "notes": ["The cut breaks 2.1 Al–S (2.27 Å), 2.1 Cu–S (2.30 Å) and 2.1 Ge–S (2.23 Å) bonds per nm², for the two new faces together.", "The slab's two sides differ, so its energy and stress are their means, and any pair of numbers is in the order of the terminations.", "The slab is bare and stoichiometric. A learned potential (PET-OMat) chose its cut.", "The remaining notes are on the crystal's structure and ground state.", "r²SCAN puts Cu's and Ag's filled d levels too high, so such a compound's gap is typically 0.6 to 1.1 eV too narrow, and can close."], "caution": "Some of these results are doubtful; see the notes after them.", "structure": {"cell": {"a": 5.338, "c": 10.031}, "sites": [["Cu", "2a", 0, 0, 0], ["Al", "2b", 0, 0, 0.5], ["Ge", "2c", 0, 0.5, 0.25], ["S", "8g", 0.2452, 0.2498, 0.3719]], "relaxed_in": "r²SCAN", "starting_structure": "a calculated one, made by putting other elements into a structure from the Materials Project or the Crystallography Open Database and relaxing it with the learned potential PET-OMat", "slab": {"atoms": 42, "thickness_A": 18.1, "surface_cell": {"a": 6.28, "b": 7.55, "gamma": 90.0}}}, "values": {"mean_surface_energy_J_per_m2": null, "ionisation_energy_eV": null, "electron_affinity_eV": null}, "ground_state": {"method": "r²SCAN", "program": "dft", "energy_above_hull_meV_per_atom": 0, "magnetic_order": "none"}, "notes_on_the_results": {"notes": ["As cut, the slab has an electric field inside, from a polar cut or from charge that passes between its sides, and it wasn't relaxed. Another termination of this face needn't have one. Such a field tilts a slab's levels, and makes its energy depend on its thickness. So its figures are unreliable, and none is given as a value."], "on_the_method": {"known_error": "None applies, since it gives no value."}}, "run_times": {"this_property": ["The learned potential PET-OMat, first guess at the structure, which DFT may not use (7 atoms): 11 s on 4 vCPUs (AMD EPYC).", "The learned potential PET-OMat, screening and relaxations of candidate slabs, 5 runs (at most 128 atoms): from 42 s (1 face) to 5.0 min (13 faces) on 16 vCPUs, summing to 9.0 min.", "r²SCAN single point, 23 runs: from 14 s (28 atoms, 16 k-points, cell with vacuum) to 2.9 min (56 atoms, 66 k-points, cell with vacuum) on 16 vCPUs (AMD EPYC), summing to 18 min.", "r²SCAN single point, 9 runs: from 9 s (7 atoms, 80 k-points) to 39 s (28 atoms, 16 k-points, cell with vacuum) on 4 vCPUs (AMD EPYC), summing to 2.6 min.", "r²SCAN relaxation in a fixed cell, 6 runs (cell with vacuum): from 13 s (28 atoms, 9 k-points, 5 steps) to 68 s (84 atoms, 6 k-points, 5 steps) on 16 vCPUs (AMD EPYC), summing to 3.5 min.", "r²SCAN single point with band energies, 3 runs (cell with vacuum): from 44 s (28 atoms, 16 k-points, bands at 38 k-points) to 1.7 min (84 atoms, 6 k-points, bands at 14 k-points) on 16 vCPUs (AMD EPYC), summing to 3.5 min.", "r²SCAN single point with band energies, 2 runs (7 atoms, bands at 1 k-point): 7 s (75 k-points) and 7 s (4×4×4 k-mesh) on 4 vCPUs (AMD EPYC).", "HSE06 single point with band energies (7 atoms, 75 k-points, bands at 5 k-points): 15 s on 16 vCPUs (AMD EPYC).", "HSE06 single point, 3 runs (cell with vacuum): from 34 s (21 atoms, 9 k-points) to 97 s (56 atoms, 4 k-points) on 16 vCPUs (AMD EPYC), summing to 3.7 min.", "Together these used 10 vCPU-hours.", "These runs were for 7 cuts of its faces together."]}}